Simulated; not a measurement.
{"formula": "LaAgSb2", "space_group": "P4/nmm", "property": "the elastic constants, and the bulk, shear and Young's moduli", "method": {"name": "small strains, starting from the crystal as relaxed in r²SCAN+D3", "program": "our DFT code", "run_in": "r²SCAN+D3", "as_run": ["Our DFT code strained the relaxed crystal, in r²SCAN+D3."], "in_general": "The cell is strained slightly along each independent direction, its atoms are relaxed, and the elastic constants are read from the stresses, in the ground state's own method and magnetic order. The moduli are Hill's means for a dense polycrystal at 0 K. They say how a perfect crystal gives at first, and nothing of when it yields or breaks. Our DFT code, VASP or ABINIT gives the forces and stresses, and our own scripts fit the constants to them. Outside our DFT code they also relax the atoms, and they correct VASP's stress for its cutoff."}, "notes": ["Our DFT code strained the relaxed crystal, in r²SCAN+D3."], "caution": "Some of these results are doubtful; see the notes after them.", "structure": {"origin_choice": 2, "cell": {"a": 4.379, "c": 10.965}, "sites": [["La", "2c", 0.25, 0.25, 0.2615], ["Ag", "2a", 0.75, 0.25, 0], ["Sb", "2b", 0.75, 0.25, 0.5], ["Sb", "2c", 0.25, 0.25, 0.8316]], "relaxed_in": "r²SCAN+D3", "starting_structure": "a calculated one from the Materials Project"}, "values": {"bulk_modulus_in_GPa": 68, "shear_modulus_in_GPa": 34, "Young's_modulus_in_GPa": 88}, "notes_on_the_results": {"notes": ["Elastic constants in GPa (atoms relaxed under strains of about 2%, x along a and y in the plane of a and b): C₁₁ = 122, C₁₂ = 54.4, C₁₃ = 45.7, C₃₃ = 88.1, C₄₄ = 29.8, C₆₆ = 54.4.", "A polycrystal, by Hill's mean: bulk modulus 68.1 GPa, shear modulus 34.1 GPa, Young's modulus 87.7 GPa, Poisson's ratio 0.29.", "A strain moves atoms by up to 0.10 Å, so a constant may depend on the strain's size."]}, "run_times": {"this_calculation": ["Our DFT code, r²SCAN+D3 relaxation in a fixed cell for the elastic constants, 11 runs (8 atoms, 1,792 k-points): from 31 s (3 steps) to 4.3 min (7 steps) on 16 vCPUs, summing to 21 min.", "Our DFT code, r²SCAN+D3 single point for the elastic constants (8 atoms, 1,792 k-points): 18 s on 16 vCPUs (AMD EPYC).", "Together these used 5.6 vCPU-hours."]}}